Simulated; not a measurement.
{"formula": "SrCa2Cu2Si2", "space_group": "R-3m", "property": "orbital make-up of the electronic states", "method": {"name": "r²SCAN, with Löwdin's projections of the states", "program": "our DFT code", "known_error": "In our tests on 61 crystals, our DFT code and VASP agreed within 0.05 eV on a centre and 1 point on a share nine times in ten, but another choice of orbitals often changes a share by 10 to 60% of itself, and typically moves a centre by 0.1 eV, or by 0.3 for an early metal's d and 0.7 for a metal's p."}, "notes": ["Our DFT code projects the states on free atoms' orbitals, made orthogonal by Löwdin's method, and our own script averages over energy, so counts and shares are approximate.", "A shell's centre is the mean energy of the middle 80% of its filled states, over all its element's atoms, and its marks are the means around their 10% and 90% points. Its count includes its share of the bonds, so a formally empty shell has one too.", "Energies are from the Fermi level, and states are counted down to −12 eV, or −17 for Si 3p. A shell may have gaps between its marks, so its centre is a mean and needn't be a level. Weight in a distant band can pull a mark far out, and the centre too.", "Densities of states are of both spins, and are converged to about 5%, except beside narrow peaks and in dips. Those at the Fermi level are averaged over about 0.1 eV, so beside a steep edge they take in its tail.", "The rest of the states lies in shells that aren't named, such as most elements' outer s, or in no orbital, as between the atoms. Most metals' empty p shells aren't projected on, so their neighbours' counts and shares take in part of that weight.", "The empty d shells of Sr and Ca are projected on for the shares, and not for the counts.", "The d shells of Sr and Ca are wide enough to take in part of the neighbours' states, so their weight at the Fermi level can be too high."], "caution": "The crystal's structure or ground state is in some doubt; see the notes after the results.", "values": {"filled_shells": {"Cu 3d": {"electrons_per_atom": 9.8, "centre_eV": -3.09, "lower_mark_eV": -3.6, "upper_mark_eV": -2.3}, "Si 3p": {"electrons_per_atom": 4.0, "centre_eV": -2.08, "lower_mark_eV": -4.2, "upper_mark_eV": -0.6}}, "states_at_the_fermi_level_per_eV_per_atom": 0.32, "mean_states_per_eV_per_atom_in_ranges_from_the_fermi_level": {"−1.5 to 0 eV": 0.56, "−0.3 to 0 eV": 0.32, "0 to 0.3 eV": 0.32, "0 to 1.5 eV": 0.43}, "shares_at_the_fermi_level_percent": {"Ca 3d": 34, "Si 3p": 32, "Sr 4d": 11, "Cu 3d": 10, "the rest": 13}, "states_at_the_fermi_level_per_eV_per_atom_of_its_element": {"Sr 4d": 0.24, "Ca 3d": 0.38, "Cu 3d": 0.11, "Si 3p": 0.36}}, "structure": {"cell": {"a": 4.312, "c": 30.235}, "sites": [["Sr", "3a", 0, 0, 0], ["Ca", "6c", 0, 0, 0.1242], ["Cu", "6c", 0, 0, 0.4058], ["Si", "6c", 0, 0, 0.2593]], "relaxed_in": "r²SCAN", "starting_structure": "a calculated one from the Alexandria database"}, "ground_state": {"method": "r²SCAN", "program": "our DFT code", "energy_above_hull_meV_per_atom": 45, "magnetic_order": "ferromagnetic", "kind_of_order_is_decided_in_this_method": false}, "notes_on_the_results": {"notes": ["Within 1.5 eV of the Fermi level the density of states, per eV and atom and averaged over about 0.1 eV, is highest (1.18) at −0.85 eV. It stays above half of that from −1.38 to −0.73 eV. Within 1.5 eV of the Fermi level it is lowest (0.21) at +0.70 eV.", "The remaining notes are on the crystal's structure and ground state.", "The magnetic order is undecided, since no order with opposed spins was tried. DFT often gives a metal weak moments that the real one lacks, so this one's may not be real."]}, "run_times": {"this_property": ["Our DFT code, r²SCAN single point with density of states, 2 runs (7 atoms, 10×10×10 k-mesh, 18×18×18 k-mesh for the density of states, spin-polarised): 54 to 62 s each on 16 vCPUs (AMD EPYC).", "Of these, the runs added for the analysis of the shells (methods run: r²SCAN) used 14 vCPU-minutes.", "Of these, the runs added for the analysis of the Fermi level (methods run: r²SCAN) used 17 vCPU-minutes.", "A calculation may also rest on runs that weren't added for it."]}}